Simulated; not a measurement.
{"formula": "YFeF6", "space_group": "Fm-3m", "property": "band gap and magnetic moments under pressure", "method": {"name": "r²SCAN+U (U = 2.5 eV on Fe), from cells of slightly less and more volume with the shape and atoms relaxed, at 0 K", "program": "dft", "known_error": "In our tests of r²SCAN on nine mostly stiff crystals without moments, the gap's dE/d ln V was on average 1.0 eV from the measured one and its dE/dP 7 meV per GPa, though a soft crystal's error per GPa can be many times that, and those tests say nothing of a magnet's slopes."}, "notes": ["The remaining notes are on the crystal's structure and ground state.", "In our tests on five chlorides and bromides, the gap in r²SCAN with a U was up to 1.5 eV too narrow. We have tested no fluoride, whose gap may be several eV too narrow.", "r²SCAN+U can choose the wrong magnetic order, or give one to a crystal that really has none."], "caution": "Some of these results are doubtful; see the notes after them.", "values": {"gap_slope_with_pressure_meV_per_GPa": -2.7, "gap_slope_with_log_volume_eV": 0.25, "least_direct_gap_slope_with_log_volume_eV": 0.22, "log_moment_slope_with_log_volume": 0.01, "hydrostatic_bulk_modulus_GPa": 92.8}, "structure": {"cell": {"a": 8.215}, "sites": [["Y", "4a", 0, 0, 0], ["Fe", "4b", 0.5, 0.5, 0.5], ["F", "24e", 0.2644, 0, 0]], "relaxed_in": "r²SCAN+U (U = 2.5 eV on Fe)", "starting_structure": "a calculated one from the Alexandria database"}, "ground_state": {"method": "r²SCAN+U", "program": "dft", "energy_above_hull_meV_per_atom": 59, "band_gap_eV": 4.34, "magnetic_order": "antiferromagnetic"}, "notes_on_the_results": {"notes": ["With 2% less and more volume (steps of 0.02 in ln V), and the shape and atoms relaxed, in the same magnetic order, the pressure changes by +1.94 and −1.77 GPa, which is a bulk modulus of 92.8 GPa.", "The r²SCAN+U gap changes by −8 meV when squeezed and by +2 meV when stretched, so dE/d ln V is 0.25 eV and dE/dP is −2.7 meV per GPa. The two sides differ, so that slope is rough.", "The least direct gap changes by −7 meV when squeezed and by +2 meV when stretched, so its dE/d ln V is 0.22 eV and its dE/dP is −2.4 meV per GPa. The two sides differ, so that slope is rough.", "The integral of the spin density's size, which is 0.63 μB per atom, changes by −0.03% when squeezed and by +0.03% when stretched, so d ln m/d ln V is 0.01.", "Its elastic constants didn't settle whether the structure is mechanically stable, and these results are for it with its symmetry kept.", "A slope of under 1 eV in the volume is within the method's error, so even its sign is unsure."]}, "run_times": {"this_property": ["r²SCAN+U relaxation in a fixed cell, 5 runs (16 atoms, 196 k-points, spin-polarised): from 14 s (2 steps) to 21 s (3 steps) on 16 vCPUs (AMD EPYC), summing to 85 s.", "r²SCAN+U single point with band energies, 3 runs (16 atoms, 196 k-points, bands at 21 k-points, spin-polarised): 12 to 14 s each on 16 vCPUs (AMD EPYC), summing to 40 s.", "Together these used 33 vCPU-minutes."]}}